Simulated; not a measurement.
{"material": "amorphous La₂Sr₂O₅ on 4H-SiC", "family": "amorphous insulators on GaN and silicon carbide", "design": {"channel": "4H-SiC", "host": "La", "guest": "Sr", "share": 0.5, "nitrogen": 0}, "what": "one cell of amorphous La₂Sr₂O₅", "formula": "La22Sr22O55", "method": "Quenched from the melt with the learned potential PET-MAD, which also gave the vibrations, and relaxed with its cell in r²SCAN (our DFT code). The gap with vibrations is from one snapshot, so its difference from the gap at rest is noisy. A gap is at Γ. It passes over one filled level for every 20 anions, and up to as many empty ones that are spread over fewer than ten atoms. The optical permittivity is from r²SCAN in VASP.", "check_against_measurements": {"summary": "Barriers for holes were compared with 18 photoemission values from three groups, mostly of simple oxides on GaN. A change of insulator within one group's values was 0.63 eV off, against 1.03 eV for predicting no change, but among the metal oxides alone it was hardly better than predicting no change. Barriers for electrons failed the same check (1.6 eV off, no better than no change), and oxynitrides, the interface's own dipole and the other properties are unchecked.", "properties": {"barrier for holes": {"bar": "missed, with an error in a change of 0.63 eV, where 0.5 was allowed and predicting no change gives 1.03", "least_change_taken_as_resolved": "0.65 eV"}}, "failed": {"barrier for electrons": "an error in a change of 1.63 eV, against a bar of 0.50 and 1.60 for predicting no change"}}, "known_limit": "Against 12 measured cases on GaN and SiC, ten of this method's conduction edges were within about 0.8 eV, as often high as low. MgO's was about 3 eV too low, and that of an oxide of Al and Ti 1.5 eV too high. So a change in the barrier for electrons between insulators was no better than predicting none.", "caveats": ["By our own rule, a cell is partly crystallised if its cations' strongest Bragg peak is over half a perfect crystal's. Glassy ones have 0.15 to 0.4 of it, and some lie between.", "The hybrid's gaps of these glasses can miss those of real films by about 2 eV either way. Silica's is 9.9 eV against a measured 8.9 (Afanas'ev and Stesmans, 2000), and MgO's barriers on GaN are 2.3 eV for holes and 0.1 for electrons, against a measured 1.2 and 2.8 (Supardan and colleagues, 2019)."], "quench_ps": 13.8, "partly_crystallised": true, "density_g_cm3": 5.131, "optical_permittivity_zz": 3.695, "gap_ev": {"r2scan": 3.102, "hse06": 4.053, "dielectric_dependent_pbe0": 4.957, "dielectric_dependent_pbe0_with_vibrations": 4.425}, "cations": {"La": {"anions_around": 5.773, "median_bond_angstrom": 2.419}, "Sr": {"anions_around": 5.364, "median_bond_angstrom": 2.515}}, "largest_force_left_ev_angstrom": 0.17, "structure_from_learned_potential": {"lattice_angstrom": [[12.493, 0.0, 0.0], [0.0, 12.493, 0.0], [0.0, 0.0, 12.493]], "sites_fractional": [["O", 0.6669, 0.1261, 0.0497], ["Sr", 0.9281, 0.8405, 0.5071], ["O", 0.9205, 0.631, 0.5013], ["O", 0.7538, 0.0503, 0.5882], ["La", 0.6599, 0.5321, 0.1984], ["Sr", 0.1304, 0.2896, 0.6286], ["O", 0.4955, 0.5644, 0.776], ["La", 0.9039, 0.2914, 0.7952], ["O", 0.4189, 0.3306, 0.9856], ["O", 0.7218, 0.3111, 0.8342], ["La", 0.6667, 0.1902, 0.6961], ["O", 0.2275, 0.1934, 0.4773], ["Sr", 0.3695, 0.553, 0.3447], ["O", 0.1313, 0.8082, 0.4871], ["O", 0.8745, 0.1028, 0.8405], ["La", 0.6123, 0.3735, 0.4359], ["La", 0.6927, 0.7163, 0.9768], ["La", 0.56, 0.9927, 0.9738], ["O", 0.1723, 0.5279, 0.3005], ["La", 0.3947, 0.9978, 0.7456], ["O", 0.9536, 0.8577, 0.716], ["O", 0.804, 0.7968, 0.3628], ["Sr", 0.041, 0.0215, 0.7854], ["La", 0.0137, 0.8312, 0.0221], ["O", 0.0072, 0.0007, 0.4008], ["O", 0.3783, 0.9747, 0.9334], ["O", 0.3359, 0.1708, 0.7115], ["O", 0.0265, 0.0222, 0.0697], ["O", 0.5621, 0.3156, 0.6127], ["Sr", 0.6629, 0.4781, 0.7449], ["Sr", 0.6338, 0.9314, 0.4993], ["O", 0.8259, 0.8841, 0.0225], ["La", 0.1626, 0.3453, 0.351], ["O", 0.6169, 0.5284, 0.0216], ["O", 0.4776, 0.8929, 0.6064], ["O", 0.6127, 0.9571, 0.3086], ["Sr", 0.1488, 0.8582, 0.2934], ["O", 0.7553, 0.2581, 0.4037], ["O", 0.5844, 0.8424, 0.0971], ["Sr", 0.0309, 0.1086, 0.2421], ["La", 0.3233, 0.82, 0.5323], ["La", 0.303, 0.7983, 0.9642], ["La", 0.6242, 0.1369, 0.2517], ["O", 0.0753, 0.4167, 0.5033], ["O", 0.0869, 0.6696, 0.9454], ["O", 0.3145, 0.93, 0.3815], ["Sr", 0.1402, 0.7914, 0.7423], ["O", 0.2306, 0.9458, 0.6592], ["La", 0.8896, 0.4422, 0.529], ["Sr", 0.4402, 0.8955, 0.2169], ["O", 0.6423, 0.3349, 0.1997], ["O", 0.5704, 0.0744, 0.7941], ["O", 0.0323, 0.1201, 0.618], ["Sr", 0.3903, 0.2856, 0.1707], ["O", 0.3289, 0.6376, 0.5117], ["O", 0.1022, 0.3113, 0.8254], ["O", 0.5634, 0.5497, 0.3545], ["Sr", 0.1234, 0.6059, 0.4945], ["La", 0.3908, 0.2682, 0.5523], ["O", 0.8355, 0.1289, 0.2052], ["O", 0.0429, 0.7447, 0.183], ["O", 0.2657, 0.4888, 0.8644], ["La", 0.8844, 0.1429, 0.4941], ["O", 0.3023, 0.3852, 0.6627], ["O", 0.9213, 0.4722, 0.7296], ["Sr", 0.2279, 0.0488, 0.0488], ["O", 0.7677, 0.6809, 0.1583], ["La", 0.2994, 0.3089, 0.8395], ["Sr", 0.5618, 0.7458, 0.726], ["O", 0.7114, 0.4896, 0.5548], ["Sr", 0.6163, 0.3117, 0.9979], ["O", 0.339, 0.7583, 0.7771], ["O", 0.851, 0.2734, 0.6248], ["Sr", 0.4334, 0.5323, 0.9622], ["Sr", 0.771, 0.9306, 0.7514], ["O", 0.7227, 0.7889, 0.6057], ["La", 0.8389, 0.3136, 0.2544], ["O", 0.8101, 0.4857, 0.3194], ["Sr", 0.8707, 0.6721, 0.6981], ["O", 0.5155, 0.1989, 0.399], ["O", 0.2153, 0.198, 0.21], ["O", 0.985, 0.2628, 0.3483], ["O", 0.356, 0.3655, 0.3655], ["O", 0.1379, 0.6078, 0.6923], ["La", 0.084, 0.5171, 0.8346], ["La", 0.8456, 0.0703, 0.0239], ["Sr", 0.7068, 0.6557, 0.4626], ["La", 0.3339, 0.5701, 0.6959], ["O", 0.1479, 0.9009, 0.9086], ["La", 0.1511, 0.0262, 0.5172], ["Sr", 0.9143, 0.6482, 0.2904], ["O", 0.4548, 0.0958, 0.1738], ["O", 0.6248, 0.8555, 0.8662], ["O", 0.259, 0.887, 0.1328], ["Sr", 0.3485, 0.1137, 0.3377], ["La", 0.7411, 0.8632, 0.2084], ["O", 0.7301, 0.6495, 0.8158], ["Sr", 0.1638, 0.6031, 0.1228], ["O", 0.3392, 0.6529, 0.0799]]}, "structure_after_r2scan": {"lattice_angstrom": [[12.852, -0.112, 0.114], [-0.112, 11.956, -0.439], [0.114, -0.439, 12.367]], "sites_fractional": [["O", 0.6859, 0.133, 0.0549], ["Sr", 0.9715, 0.8177, 0.4686], ["O", 0.94, 0.5981, 0.4567], ["O", 0.7084, 0.0614, 0.5876], ["La", 0.677, 0.5082, 0.184], ["Sr", 0.111, 0.379, 0.6558], ["O", 0.4911, 0.5872, 0.789], ["La", 0.8759, 0.2564, 0.7386], ["O", 0.4081, 0.3919, 0.0339], ["O", 0.6981, 0.2943, 0.8022], ["La", 0.5922, 0.1654, 0.7029], ["O", 0.2217, 0.1813, 0.4654], ["Sr", 0.3956, 0.5669, 0.3715], ["O", 0.1552, 0.7911, 0.4548], ["O", 0.8856, 0.0762, 0.813], ["La", 0.6125, 0.37, 0.4335], ["La", 0.733, 0.7048, 0.9656], ["La", 0.5551, 0.9939, 0.978], ["O", 0.2205, 0.5219, 0.2983], ["La", 0.3335, 0.018, 0.7844], ["O", 0.9354, 0.8035, 0.6537], ["O", 0.8292, 0.7817, 0.3505], ["Sr", 0.0739, 0.118, 0.8925], ["La", 0.0418, 0.8488, 0.0524], ["O", 0.9875, 0.0163, 0.4346], ["O", 0.3929, 0.9232, 0.939], ["O", 0.2607, 0.1572, 0.8965], ["O", 0.9741, 0.0923, 0.063], ["O", 0.5466, 0.3246, 0.6051], ["Sr", 0.6451, 0.4739, 0.7321], ["Sr", 0.5546, 0.9567, 0.4876], ["O", 0.8602, 0.8508, 0.0318], ["La", 0.1778, 0.3316, 0.3389], ["O", 0.6393, 0.5174, 0.0009], ["O", 0.4326, 0.0687, 0.6259], ["O", 0.6165, 0.9358, 0.3034], ["Sr", 0.217, 0.7756, 0.2665], ["O", 0.7519, 0.2561, 0.3697], ["O", 0.6115, 0.8137, 0.0679], ["Sr", 0.0475, 0.0752, 0.2486], ["La", 0.3, 0.8392, 0.5453], ["La", 0.2753, 0.7749, 0.939], ["La", 0.6154, 0.1225, 0.2478], ["O", 0.0779, 0.4036, 0.4785], ["O", 0.0789, 0.7218, 0.9118], ["O", 0.3765, 0.8733, 0.3769], ["Sr", 0.0997, 0.8145, 0.7429], ["O", 0.1907, 0.9744, 0.6558], ["La", 0.8991, 0.3995, 0.4396], ["Sr", 0.4723, 0.8464, 0.1977], ["O", 0.6038, 0.3215, 0.1976], ["O", 0.5048, 0.1355, 0.8646], ["O", 0.0605, 0.2089, 0.7272], ["Sr", 0.4159, 0.2993, 0.2042], ["O", 0.3247, 0.6466, 0.533], ["O", 0.1394, 0.3988, 0.9679], ["O", 0.5874, 0.5509, 0.3532], ["Sr", 0.1344, 0.5949, 0.4863], ["La", 0.3801, 0.2589, 0.5473], ["O", 0.8175, 0.0613, 0.2466], ["O", 0.0794, 0.6914, 0.1515], ["O", 0.2726, 0.5746, 0.8977], ["La", 0.8241, 0.0992, 0.4454], ["O", 0.2976, 0.3736, 0.6969], ["O", 0.9453, 0.4422, 0.7585], ["Sr", 0.2771, 0.0572, 0.0629], ["O", 0.7817, 0.6597, 0.1437], ["La", 0.2945, 0.3422, 0.8923], ["Sr", 0.5712, 0.7636, 0.7485], ["O", 0.7385, 0.4778, 0.5403], ["Sr", 0.5989, 0.2987, 0.9791], ["O", 0.3148, 0.7905, 0.7474], ["O", 0.9095, 0.2341, 0.5549], ["Sr", 0.4624, 0.5777, 0.9837], ["Sr", 0.7853, 0.9151, 0.6961], ["O", 0.6304, 0.8082, 0.5794], ["La", 0.8506, 0.2479, 0.1916], ["O", 0.8354, 0.4395, 0.2481], ["Sr", 0.8858, 0.607, 0.6635], ["O", 0.4996, 0.1684, 0.3911], ["O", 0.2464, 0.1949, 0.2165], ["O", 0.9917, 0.2662, 0.2945], ["O", 0.3804, 0.3737, 0.3999], ["O", 0.1301, 0.589, 0.6948], ["La", 0.0719, 0.5382, 0.8711], ["La", 0.8229, 0.0269, 0.9746], ["Sr", 0.7129, 0.6681, 0.4634], ["La", 0.3285, 0.5799, 0.7075], ["O", 0.1596, 0.9349, 0.9218], ["La", 0.0911, 0.1006, 0.5703], ["Sr", 0.9287, 0.6209, 0.2516], ["O", 0.4566, 0.0554, 0.1585], ["O", 0.6792, 0.911, 0.8597], ["O", 0.1738, 0.937, 0.1787], ["Sr", 0.3343, 0.0654, 0.3297], ["La", 0.7607, 0.8591, 0.2124], ["O", 0.7337, 0.6575, 0.7773], ["Sr", 0.2112, 0.5429, 0.1068], ["O", 0.3446, 0.7036, 0.1128]]}, "run_times": ["r²SCAN and HSE06 on the channel's crystal in our DFT code (8 atoms): 8 s on 16 vCPUs (Intel Xeon).", "melt, quench and vibrations of the glass with PET-MAD, 6 runs (99 atoms): 923 to 1,396 s each on 4 vCPUs (AMD EPYC, Intel Xeon).", "r²SCAN relaxation of the glass in our DFT code, 6 runs (99 atoms): 155 to 805 s each on 16 vCPUs (AMD EPYC, Intel Xeon).", "levels of the glass in our DFT code, once with HSE06 and twice with dielectric-dependent PBE0, 6 runs (99 atoms): 366 to 593 s each on 16 vCPUs (AMD EPYC).", "melt and quench of the insulator on the channel with PET-MAD, 10 runs (270 atoms): 919 to 2,736 s each on 16 vCPUs (AMD EPYC, Intel Xeon).", "r²SCAN relaxation of the stack in our DFT code, 10 runs (366 atoms): 304 to 736 s each on 16 vCPUs (AMD EPYC, Intel Xeon)."]}